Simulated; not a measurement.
{"formula": "Y2Rh2Sn", "space_group": "Immm", "property": "band gap", "method": {"name": "HSE06, without phonons or spin–orbit coupling", "program": "dft", "known_error": "In our tests HSE06 closed several narrow gaps, of up to 0.3 eV, and an optical one of 0.75 eV. A zero can also be false where the real crystal has a lower symmetry."}, "caution": "The crystal's structure or ground state is in some doubt; see the notes after the results.", "structure": {"cell": {"a": 4.378, "b": 5.836, "c": 8.316}, "sites": [["Y", "4i", 0, 0, 0.2952], ["Rh", "4g", 0, 0.273, 0], ["Sn", "2b", 0, 0.5, 0.5]], "relaxed_in": "r²SCAN", "starting_structure": "a calculated one from the Alexandria database"}, "values": {"band_gap_eV": 0.0, "band_gap_with_spin_orbit_eV": null}, "ground_state": {"method": "r²SCAN", "program": "dft", "energy_above_hull_meV_per_atom": 20, "band_gap_eV": 0.0, "band_gap_with_spin_orbit_eV": 0.0, "magnetic_order": "none"}, "notes_on_the_results": {"notes": ["HSE06 with spin–orbit coupling wasn't run, since so plain a metal would have no gap with it either.", "The remaining notes are on the crystal's structure and ground state.", "Another structure of this formula, one from Alexandria in space group C2/c, lies 8 meV per atom below the crystal."]}, "run_times": {"this_property": ["HSE06 single point with band energies (5 atoms, 180 k-points, bands at 10 k-points): 13 s on 16 vCPUs (AMD EPYC)."]}}